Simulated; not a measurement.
{"formula": "SrPt5", "space_group": "P6/mmm", "property": "electric field gradients and quadrupole couplings", "method": {"name": "r²SCAN", "program": "dft", "known_error": "In our tests on 74 crystals, 83 quadrupole couplings of various elements lay typically 10% from the measured ones, and within 25% four times in five, though small ones can be far off."}, "notes": ["The gradients are for atoms at rest. Vzz is the tensor's principal value of largest size. A coupling is the size of eQVzz/h, for the isotope's tabulated quadrupole moment Q (Stone, IAEA, INDC(NDS)-0833, 2021). A site's number counts its element's sites in the structure's order.", "Spin–orbit coupling is left out, which can move the gradients at and beside Pt. In our tests it moved some heavy elements' by next to nothing, and Bi's in Bi₂Se₃ by over half."], "caution": "Some of these results are doubtful; see the notes after them.", "values": {"sites": {"Sr": {"Vzz_1e21_V_per_m2": 6.96, "asymmetry": 0.0, "Vzz_axis": "along c", "isotope": "87Sr", "quadrupole_coupling_size_MHz": 51.3, "highest_NQR_line_MHz": 8.56}, "Pt1": {"Vzz_1e21_V_per_m2": null}, "Pt2": {"Vzz_1e21_V_per_m2": null}}}, "structure": {"cell": {"a": 5.453, "c": 4.354}, "sites": [["Sr", "1a", 0, 0, 0], ["Pt", "2c", "1/3", "2/3", 0], ["Pt", "3g", 0.5, 0, 0.5]], "relaxed_in": "r²SCAN", "starting_structure": "a measured one from the Crystallography Open Database"}, "ground_state": {"method": "r²SCAN", "program": "dft", "energy_above_hull_meV_per_atom": 0, "magnetic_order": "none"}, "notes_on_the_results": {"notes": ["In 10²¹ V/m², Vzz comes out as −10.4 (asymmetry 0.00) at Pt1 and +12.0 (asymmetry 0.86) at Pt2. That isn't given as a value, since it's what is left of large parts that cancel, on which our codes have disagreed.", "Where the asymmetry is near 1, Vzz's sign and axis say little."]}, "run_times": {"this_property": ["r²SCAN single point with electric field gradients, 2 runs (6 atoms): 23 s (2,160 k-points) and 31 s (4,275 k-points) on 4 vCPUs."]}}